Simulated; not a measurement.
{"formula": "Hf6CoIr5", "space_group": "P2/m", "property": "relaxed structure and formation energy", "method": {"name": "r²SCAN", "program": "dft", "known_error": "On magnetic metals in our tests, it missed measured formation enthalpies by 0.08 eV per atom and volumes by 2% on average. Its competing phases and elements may have used any of our builds. Put on one zero, their energies agreed within 0.13 meV per atom in nine of ten, but about one magnetic run in fifty ended in another state."}, "notes": ["A learned potential took the relaxation's first steps, and DFT finished it. No distortion of lower symmetry was looked for, except any that an order of spins or orbitals brings, so the crystal may be unstable against one.", "The values with spin–orbit coupling rest on a further run, with no atom moved and the spins started along c. All the others leave it out.", "The hull is built from a list of measured and predicted phases of these elements, in the same method. Most of those were relaxed by a learned potential and then loosely by DFT, which in a few left the potential's cell as it was.", "In our tests the cohesive energies of 22 transition metals missed by 0.4 eV per atom on average, and a compound carries its elements' errors in proportion.", "The states at the Fermi level are averaged over about 0.1 eV.", "A label such as Hf1 counts that element's sites, in the structure's order.", "The formation energy is relative to hcp Hf, ferromagnetic fcc Co (lower in r²SCAN than its usual form) and fcc Ir.", "Our list of phases has no other structure of this formula, so none was compared.", "r²SCAN puts the magnetic metals Cr, Fe and Co too low in energy beside many of their compounds, so one that has been made can seem unstable, most of all where that element is among its competing phases. In our tests, the formation energies of CoSb, Co₂P, Zr₂Co, HfCo₂, FeGe, FeSi and Cr₃Si lay about 0.1 to 0.2 eV per atom above measured ones, but those of Pt's alloys with Cr or Fe (CrPt₃, FePt, FePt₃ and Fe₃Pt) lay about as far below.", "r²SCAN can give a metal moments that are too large, or that the real one lacks, and can choose the wrong order."], "structure": {"cell": {"a": 4.729, "b": 6.183, "c": 7.337, "beta": 105.72}, "sites": [["Hf", "2i", 0, 0.2478, 0], ["Hf", "4o", 0.3594, 0.2496, 0.6647], ["Co", "1d", 0.5, 0, 0], ["Ir", "1e", 0.5, 0.5, 0], ["Ir", "2m", 0.12, 0, 0.3188], ["Ir", "2n", 0.1171, 0.5, 0.3205]], "relaxed_in": "r²SCAN", "before_relaxation": {"source": "a calculated one from the Alexandria database", "space_group": "P2/m", "cell": {"a": 4.593, "b": 6.612, "c": 7.071, "beta": 104.15}, "sites": [["Hf", "2i", 0, 0.2459, 0], ["Hf", "4o", 0.3369, 0.2478, 0.6707], ["Co", "1d", 0.5, 0, 0], ["Ir", "1e", 0.5, 0.5, 0], ["Ir", "2m", 0.1625, 0, 0.3278], ["Ir", "2n", 0.169, 0.5, 0.3371]]}}, "values": {"formation_energy_eV_per_atom": -0.888, "energy_above_hull_meV_per_atom": 62, "cohesive_energy_eV_per_atom": 7.43, "band_gap_eV": 0.0, "states_at_fermi_level_per_eV_per_atom": 0.53, "unenhanced_sommerfeld_coefficient_mJ_per_K2_per_mol_of_atoms": 1.25, "density_g_per_cm3": 16.81, "volume_Å3_per_atom": 17.21, "magnetic_order": "antiferromagnetic", "kind_of_order_is_decided_in_this_method": true, "net_moment_μB_per_formula_unit": 0.0, "formation_energy_with_spin_orbit_eV_per_atom": -0.894, "band_gap_with_spin_orbit_eV": 0.0, "states_at_fermi_level_with_spin_orbit_per_eV_per_atom": 0.52, "dimensions_of_bonding": 3, "is_polar": false, "nearest_neighbours_Å": {"Hf–Ir": 2.72, "Hf–Co": 2.82}, "neighbours": {"Hf1": "6 Ir (2 at 2.72, 2 at 2.75 and 2 at 2.83 Å), 2 Co at 2.82 Å and 6 Hf (1 at 3.06, 1 at 3.12 and 4 at 3.35 Å)", "Hf2": "7 Ir at 2.76 to 2.92 Å, 1 Co at 2.83 Å and 6 Hf at 3.06 to 3.60 Å", "Co": "8 Hf (4 at 2.82 and 4 at 2.83 Å) and 6 Ir (2 at 3.09, 2 at 3.22 and 2 at 3.31 Å)", "Ir1": "8 Hf at 2.83 Å, 2 Co at 3.09 Å and 4 Ir (2 at 3.21 and 2 at 3.33 Å)", "Ir2": "8 Hf at 2.72 to 2.92 Å, 3 Ir (2 at 3.09 and 1 at 3.16 Å) and 2 Co at 3.22 and 3.31 Å", "Ir3": "8 Hf at 2.75 to 2.92 Å and 5 Ir at 3.09 to 3.33 Å"}, "lowest_mixture_of_other_formulas": [{"formula": "HfIr", "space_group": "Cmcm", "share_of_atoms": 0.667, "formation_energy_eV_per_atom": -1.053, "structure_is_by_analogy": true}, {"formula": "Hf2CoIr", "space_group": "Fm-3m", "share_of_atoms": 0.333, "formation_energy_eV_per_atom": -0.741, "structure_is_from": "the Materials Project"}], "energy_above_that_mixture_meV_per_atom": 62}, "run_times": {"relaxation_and_ground_state": ["The learned potential PET-OMat, first guess at the structure, which DFT may not use (12 atoms): 11 s on 4 vCPUs (AMD EPYC).", "r²SCAN single point, 2 runs (12 atoms): 33 s (48 k-points, spin-polarised) and 42 s (216 k-points, light settings) on 4 vCPUs (Intel Xeon).", "r²SCAN single point, 16 runs (spin-polarised): from 26 s (12 atoms, 240 k-points, light settings) to 4.9 min (24 atoms, 240 k-points) on 16 vCPUs (Intel Xeon), summing to 20 min.", "r²SCAN relaxation, 4 runs (spin-polarised): from 1.7 min (12 atoms, 200 k-points, 14 steps) to 7.2 min (24 atoms, 240 k-points, 5 steps) on 16 vCPUs (Intel Xeon), summing to 14 min.", "r²SCAN single point with band energies (24 atoms, 240 k-points, bands at 180 k-points, spin-polarised): 5.2 min on 16 vCPUs (Intel Xeon).", "r²SCAN single point with density of states (24 atoms, 48 k-points, 384-point k-mesh for the density of states, spin-polarised): 2.9 min on 16 vCPUs (Intel Xeon).", "r²SCAN+SOC single point with density of states (24 atoms, 48 k-points, 384-point k-mesh for the density of states): 6.2 min on 16 vCPUs (Intel Xeon).", "Together these used 13 vCPU-hours."]}}